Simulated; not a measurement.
{"formula": "MgZnTe2", "space_group": "I-42d", "property": "large polarons", "method": {"name": "r²SCAN+rVV10, by Fröhlich's model and Feynman's solution of it, from the band masses, the Born charges and the vibrations at Γ, with the response to a field in r²SCAN", "program": "dft", "known_error": "In our tests on six simple semiconductors and halides, the electrons' coupling lay within 20% of the value that follows from measurements in five (listed by Devreese, arXiv:cond-mat/0004497) and was half of it in CuCl (whose measured phonon we took from memory), and holes, edges of d or f bands and compounds of Pb, Bi or Po weren't tested."}, "notes": ["Spin–orbit coupling is left out. Where an edge is made of the levels of Te, other than s levels, it can change that carrier's mass severalfold, and the other values change with the mass.", "Masses are in electron masses, at the polar phonons' energy from each band edge, and α is the Fröhlich coupling. The model leaves out short-range forces, which can trap a carrier whatever its α.", "The remaining notes are on the crystal's structure and ground state.", "The gap in r²SCAN+rVV10 is typically 20 to 30% too narrow, by our tests.", "With spin–orbit coupling a gap in r²SCAN+rVV10 is usually too narrow, so it needn't be nearer the real one than the gap without."], "structure": {"cell": {"a": 6.289, "c": 12.42}, "sites": [["Mg", "4a", 0, 0, 0], ["Zn", "4b", 0, 0, 0.5], ["Te", "8d", 0.2686, 0.25, 0.125]], "relaxed_in": "r²SCAN+rVV10", "starting_structure": "a calculated one from the Alexandria database"}, "values": {"electron_frohlich_coupling": 0.396, "electron_polaron_binding_meV": 12, "electron_polaron_mass_m_e": 0.17, "hole_frohlich_coupling": 0.845, "hole_polaron_binding_meV": 25, "hole_polaron_mass_m_e": 0.82, "mean_longitudinal_polar_phonon_meV": 30}, "ground_state": {"method": "r²SCAN+rVV10", "program": "dft", "energy_above_hull_meV_per_atom": 16, "magnetic_order": "none"}, "notes_on_the_results": {"notes": ["ε∞ is 6.21 and ε₀ is 8.66, and 1/ε∞ − 1/ε₀, as a mean over directions, is 0.0457. The longitudinal polar modes that screen most lie between 22 and 35 meV.", "Electrons, at Γ: the conductivity mass is 0.16, and α uses ⟨√m⟩² = 0.16. Summed over the polar modes, α is 0.40, and with a mean phonon of 30 meV the length √(ħ/2mω) is 28.3 Å. The polaron is bound by 11.8 meV, and its mass is 0.17.", "Holes, at Γ: the conductivity mass is 0.70, and α uses ⟨√m⟩² = 0.73, over 3 bands. Summed over the polar modes, α is 0.84, and with a mean phonon of 30 meV the length √(ħ/2mω) is 13.3 Å. The polaron is bound by 25.3 meV, and its mass is 0.82. By direction and band, the masses run from about 0.14 to 2.7 or more, so one mass stands for them only roughly. The band is no ellipsoid, and by a rough estimate its warping could change the polaron's mass by a tenth to a fifth.", "Each band within 0.12 eV of an edge is calculated out to 0.4 Å⁻¹ from it, and interpolated smoothly between the calculated directions. The conductivity mass is from the carriers' mean squared speed in those bands, by Boltzmann's weights. Their kT is set to two fifths of the phonons' energy, so that a parabolic band's current would be carried at that energy.", "For the coupling and the range of masses, a band is taken as a parabola in each direction, which understates α and the polaron's mass where it flattens further out. Where it doesn't reach the phonons' energy, the parabola is fitted where it comes nearest to that, and is rough. In the coupling, a split-off band counts by its Boltzmann factor at 300 K, or is left out if it's over 0.04 eV away and flat in some direction. A polaron's mass is the conductivity mass times the factor that Feynman's whole solution gives for the ellipsoid that best fits its band."]}, "run_times": {"this_property": ["r²SCAN+rVV10 finite-difference Γ-point phonons with their ground state (8 atoms, 75 k-points): 37 s on 16 vCPUs (AMD EPYC).", "r²SCAN DFPT permittivity and Born charges with their ground state (8 atoms, 75 k-points, 75-point k-mesh for the density and further k-points of its own for the field's response): 21 s on 16 vCPUs (AMD EPYC).", "r²SCAN+rVV10 single point with band energies (8 atoms, 36 k-points, bands at 49 k-points): 13 s on 4 vCPUs (AMD EPYC).", "Together these used 16 vCPU-minutes."]}}